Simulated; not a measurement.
{"formula": "Se2S", "space_group": "C2", "property": "Seebeck coefficient against doping and temperature", "of": {"carriers": "electrons"}, "method": {"name": "Boltzmann equation at a constant relaxation time, on HSE06's bands with spin–orbit coupling, as our own script fitted them to its levels and r²SCAN's", "program": "The DFT code and BoltzTraP2 26.3.1", "known_error": "In our only tests with gaps over 1 eV in r²SCAN, on three oxides and TiCoSb, whose gaps reach 2.2 eV, it fell short of all 14 measured coefficients, typically by a third."}, "notes": ["BoltzTraP2 interpolated the bands from 664 k-points that symmetry leaves distinct, and misses further points near the edges by about 1 meV.", "Each mass is that of one parabolic band with as many electrons and the same conductivity or Seebeck coefficient.", "The values without an axis are for grains of all orientations side by side. In so low a symmetry the axes are the conductivity's principal ones, which are found anew at each doping and temperature.", "While one sign of carrier conducts, the coefficient depends on how the relaxation time changes with energy, and not on its length. The second set of values has scattering in proportion to the density of states, which in doped crystals missed measurements by more, nearly always falling short, and sometimes had the wrong sign.", "Doping only moves the Fermi level in the static crystal's bands, which is crude at 10²¹ per cm³. Phonon drag and polarons are left out, and whether the crystal can be so doped or so heated isn't calculated.", "The remaining notes are on the crystal's structure and ground state.", "The gap in r²SCAN+rVV10 is typically 20 to 30% too narrow, by our tests."], "structure": {"cell": {"a": 7.288, "b": 4.448, "c": 4.824, "beta": 90.69}, "sites": [["Se", "4c", 0.1148, 0, 0.3256], ["S", "2a", 0, 0.6933, 0]], "relaxed_in": "r²SCAN+rVV10", "starting_structure": "a calculated one from the Alexandria database"}, "values": {"net_doping_per_cm3": [1e+18, 1e+19, 1e+20, 1e+21], "seebeck_coefficient_microvolt_per_K": {"300 K": [-488, -296, -135, -57], "600 K": [-616, -419, -235, -114], "900 K": [-702, -504, -313, -159]}, "seebeck_coefficient_with_scattering_by_density_of_states_microvolt_per_K": {"300 K": [-391, -202, -69, 10], "600 K": [-513, -317, -138, -15], "900 K": [-589, -391, -201, -52]}, "seebeck_coefficient_by_axis_microvolt_per_K": {"best conducting": {"300 K": [-486, -294, -137, -63], "600 K": [-621, -425, -242, -123], "900 K": [-711, -514, -323, -167]}, "second": {"300 K": [-498, -306, -137, -49], "600 K": [-612, -415, -229, -98], "900 K": [-688, -491, -298, -141]}, "third": {"300 K": [-480, -288, -128, -49], "600 K": [-603, -406, -223, -105], "900 K": [-691, -493, -303, -156]}}, "conductivity_over_relaxation_time_1e18_per_ohm_m_s": {"300 K": [0.06, 0.58, 5.1, 32], "600 K": [0.045, 0.45, 4.2, 30], "900 K": [0.035, 0.35, 3.3, 27]}, "conductivity_over_relaxation_time_by_axis_1e18_per_ohm_m_s": {"best conducting": {"300 K": [0.097, 0.95, 8.1, 56], "600 K": [0.074, 0.73, 6.9, 52], "900 K": [0.059, 0.59, 5.7, 48]}, "second": {"300 K": [0.049, 0.49, 4.5, 26], "600 K": [0.038, 0.38, 3.5, 23], "900 K": [0.028, 0.28, 2.7, 20]}, "third": {"300 K": [0.033, 0.32, 2.7, 14], "600 K": [0.023, 0.23, 2.1, 13], "900 K": [0.017, 0.17, 1.6, 12]}}, "fermi_level_above_the_conduction_band_bottom_eV": {"300 K": [-0.07, -0.01, 0.07, 0.24], "600 K": [-0.23, -0.11, 0.02, 0.21], "900 K": [-0.42, -0.24, -0.05, 0.17]}, "conductivity_mass_in_electron_masses": {"300 K": [0.47, 0.48, 0.56, 0.88], "600 K": [0.63, 0.63, 0.68, 0.95], "900 K": [0.81, 0.81, 0.84, 1.1]}, "seebeck_mass_in_electron_masses": {"300 K": [0.96, 0.99, 1.1, 1.9], "600 K": [1.3, 1.3, 1.4, 2.1], "900 K": [1.7, 1.7, 1.7, 2.2]}, "highest_power_factor_over_relaxation_time_1e10_W_per_m_K2_s": {"300 K": 11, "600 K": 38, "900 K": 67}, "doping_at_that_power_factor_per_cm3": {"300 K": 1e+21, "600 K": 1e+21, "900 K": 1e+21}, "seebeck_coefficient_at_that_power_factor_microvolt_per_K": {"300 K": -57, "600 K": -114, "900 K": -159}, "with_a_coefficient_of_at_least_100_microvolt_per_K": {"highest_power_factor_over_relaxation_time_1e10_W_per_m_K2_s": {"300 K": 9.3}, "doping_at_that_power_factor_per_cm3": {"300 K": 1e+20}, "seebeck_coefficient_at_that_power_factor_microvolt_per_K": {"300 K": -122}}, "gap_of_these_bands_eV": 2.03}, "ground_state": {"method": "r²SCAN+rVV10", "program": "dft", "energy_above_hull_meV_per_atom": 35, "magnetic_order": "none"}, "notes_on_the_results": {"notes": ["The bands are r²SCAN's, corrected by a fit to HSE06's own levels at 78 k-points. Near the edges the fit misses a point that is left out of it by about 5 meV, on average.", "The bands have a gap of 2.03 eV, against a gap of 1.46 eV in r²SCAN with spin–orbit coupling.", "Within 0.3 eV of their bottom, the conduction bands have minima at a point near k = (0.01, 0.66, −0.5) (2 valleys), at the zone-boundary point k = (0, 0, 0.5) (one valley, 0.04 eV higher) and at the zone-boundary point k = (0, 0, 0.5) (one valley, 0.21 eV higher). Here k is in the reciprocal axes of the conventional cell. Valleys with a barrier of under 15 meV between them count as one.", "The highest power factor is sought among the dopings of 10¹⁷ to 10²¹ per cm³ that give the coefficient the carriers' own sign, and leave the Fermi level within 0.5 eV of the gap. At 300, 600 and 900 K it is still rising at one of those limits. At 300 K its coefficient is under 100 μV/K in size, so the carriers' own conduction of heat would leave a poor thermoelectric."]}, "run_times": {"this_property": ["r²SCAN single point, 2 runs (3 atoms): 6 s (128 k-points) and 9 s (486 k-points) on 4 vCPUs (Intel Xeon).", "r²SCAN single point with band energies, 3 runs (3 atoms, 128 k-points): from 6 s (bands at 27 k-points) to 11 s (bands at 215 k-points) on 4 vCPUs (Intel Xeon), summing to 24 s.", "r²SCAN+SOC single point with band energies, 4 runs (3 atoms, 128 k-points): from 9 s (bands at 151 k-points) to 11 s (bands at 263 k-points) on 16 vCPUs (AMD EPYC), summing to 41 s.", "r²SCAN+SOC single point with band energies, 2 runs (3 atoms, 128 k-points): 6 s (bands at 11 k-points) and 12 s (bands at 30 k-points) on 4 vCPUs (AMD EPYC).", "Gaussian-process model of a hybrid's correction to the bands, 3 runs: 3 to 4 s each on 4 vCPUs (AMD EPYC), summing to 10 s.", "HSE06+SOC single point with band energies, 2 runs (3 atoms, 90 k-points, light settings): 31 s (bands at 20 k-points) and 41 s (bands at 28 k-points) on 16 vCPUs (AMD EPYC).", "BoltzTraP2, band interpolation and Boltzmann transport (3 atoms, 10 bands, 664 irreducible k-points): 27 s on 4 vCPUs (AMD EPYC).", "BoltzTraP2, band interpolation and search for valleys (3 atoms, 10 bands, 664 irreducible k-points): 17 s on 4 vCPUs (AMD EPYC).", "Together these used 38 vCPU-minutes."]}}